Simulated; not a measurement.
{"material": "amorphous Hf₂La₂O₇ on 4H-SiC", "family": "amorphous insulators on GaN and silicon carbide", "design": {"channel": "4H-SiC", "host": "Hf", "guest": "La", "share": 0.5, "nitrogen": 0}, "what": "one cell of amorphous Hf₂La₂O₇", "formula": "Hf18La18O63", "method": "Quenched from the melt with the learned potential PET-MAD, which also gave the vibrations, and relaxed with its cell in r²SCAN (our DFT code). The gap with vibrations is from one snapshot, so its difference from the gap at rest is noisy. A gap is at Γ. It passes over one filled level for every 20 anions, and up to as many empty ones that are spread over fewer than ten atoms. The optical permittivity is from r²SCAN in VASP.", "check_against_measurements": {"summary": "Barriers for holes were compared with 18 photoemission values from three groups, mostly of simple oxides on GaN. A change of insulator within one group's values was 0.63 eV off, against 1.03 eV for predicting no change, but among the metal oxides alone it was hardly better than predicting no change. Barriers for electrons failed the same check (1.6 eV off, no better than no change), and oxynitrides, the interface's own dipole and the other properties are unchecked.", "properties": {"barrier for holes": {"bar": "missed, with an error in a change of 0.63 eV, where 0.5 was allowed and predicting no change gives 1.03", "least_change_taken_as_resolved": "0.65 eV"}}, "failed": {"barrier for electrons": "an error in a change of 1.63 eV, against a bar of 0.50 and 1.60 for predicting no change"}}, "known_limit": "Against 12 measured cases on GaN and SiC, ten of this method's conduction edges were within about 0.8 eV, as often high as low. MgO's was about 3 eV too low, and that of an oxide of Al and Ti 1.5 eV too high. So a change in the barrier for electrons between insulators was no better than predicting none.", "caveats": ["By our own rule, a cell is partly crystallised if its cations' strongest Bragg peak is over half a perfect crystal's. Glassy ones have 0.15 to 0.4 of it, and some lie between.", "The hybrid's gaps of these glasses can miss those of real films by about 2 eV either way. Silica's is 9.9 eV against a measured 8.9 (Afanas'ev and Stesmans, 2000), and MgO's barriers on GaN are 2.3 eV for holes and 0.1 for electrons, against a measured 1.2 and 2.8 (Supardan and colleagues, 2019)."], "quench_ps": 13.8, "partly_crystallised": false, "density_g_cm3": 7.095, "optical_permittivity_zz": 3.965, "gap_ev": {"r2scan": 4.035, "hse06": 5.081, "dielectric_dependent_pbe0": 5.845, "dielectric_dependent_pbe0_with_vibrations": 5.703}, "cations": {"Hf": {"anions_around": 5.778, "median_bond_angstrom": 2.081}, "La": {"anions_around": 6.444, "median_bond_angstrom": 2.474}}, "largest_force_left_ev_angstrom": 0.016, "structure_from_learned_potential": {"lattice_angstrom": [[11.629, 0.0, 0.0], [0.0, 11.629, 0.0], [0.0, 0.0, 11.629]], "sites_fractional": [["Hf", 0.0598, 0.0239, 0.0845], ["Hf", 0.2353, 0.0567, 0.2765], ["Hf", 0.575, 0.4581, 0.9104], ["La", 0.0021, 0.5964, 0.6926], ["La", 0.873, 0.575, 0.3795], ["O", 0.0641, 0.1494, 0.7399], ["O", 0.3019, 0.4307, 0.3118], ["Hf", 0.3799, 0.2814, 0.3569], ["O", 0.8444, 0.3624, 0.3757], ["O", 0.6655, 0.3634, 0.5307], ["O", 0.0896, 0.3911, 0.6565], ["O", 0.7068, 0.1862, 0.3316], ["O", 0.281, 0.6449, 0.3742], ["Hf", 0.0145, 0.3113, 0.7996], ["O", 0.2734, 0.9787, 0.798], ["O", 0.4087, 0.4229, 0.7747], ["O", 0.4009, 0.839, 0.0514], ["O", 0.3733, 0.1459, 0.9378], ["La", 0.2634, 0.4369, 0.9916], ["O", 0.4619, 0.4062, 0.0304], ["La", 0.7183, 0.7083, 0.9016], ["O", 0.8665, 0.4824, 0.5683], ["Hf", 0.3975, 0.6086, 0.748], ["O", 0.6478, 0.8785, 0.8227], ["La", 0.0411, 0.304, 0.3235], ["O", 0.5236, 0.3205, 0.2546], ["La", 0.9965, 0.955, 0.7981], ["La", 0.8398, 0.8484, 0.4895], ["O", 0.1225, 0.7602, 0.7852], ["O", 0.2866, 0.5935, 0.882], ["O", 0.3631, 0.9375, 0.3142], ["O", 0.1016, 0.703, 0.1821], ["O", 0.3035, 0.5928, 0.1194], ["O", 0.6024, 0.2937, 0.8413], ["O", 0.6116, 0.9682, 0.3144], ["La", 0.47, 0.9507, 0.8875], ["La", 0.2283, 0.7542, 0.0036], ["O", 0.7072, 0.2111, 0.0522], ["O", 0.5628, 0.0058, 0.0837], ["O", 0.3616, 0.1681, 0.2221], ["La", 0.5118, 0.2501, 0.6646], ["O", 0.3519, 0.3653, 0.5287], ["O", 0.8162, 0.6469, 0.7474], ["O", 0.5702, 0.5855, 0.7899], ["Hf", 0.4774, 0.8954, 0.1959], ["Hf", 0.9528, 0.7837, 0.141], ["La", 0.1343, 0.1138, 0.5543], ["O", 0.8537, 0.304, 0.7306], ["Hf", 0.1863, 0.5548, 0.2449], ["O", 0.1969, 0.9494, 0.1439], ["O", 0.8644, 0.6736, 0.0511], ["Hf", 0.3701, 0.5326, 0.4721], ["O", 0.1935, 0.3166, 0.8457], ["O", 0.7918, 0.0871, 0.837], ["O", 0.9874, 0.7126, 0.5205], ["O", 0.6426, 0.9368, 0.5451], ["O", 0.2225, 0.204, 0.391], ["La", 0.6821, 0.562, 0.6159], ["La", 0.7376, 0.0611, 0.1725], ["La", 0.1485, 0.7965, 0.4261], ["O", 0.1084, 0.4402, 0.1318], ["O", 0.7455, 0.4368, 0.9322], ["O", 0.0572, 0.5045, 0.3529], ["O", 0.9294, 0.2813, 0.9522], ["O", 0.2722, 0.5535, 0.6313], ["Hf", 0.2428, 0.8438, 0.6995], ["La", 0.5059, 0.8029, 0.4663], ["Hf", 0.7659, 0.2495, 0.8934], ["O", 0.5944, 0.599, 0.0162], ["O", 0.7079, 0.5014, 0.2565], ["O", 0.0158, 0.4799, 0.8677], ["O", 0.3104, 0.821, 0.5436], ["O", 0.852, 0.9195, 0.6728], ["O", 0.1046, 0.0889, 0.9393], ["O", 0.1074, 0.9289, 0.6244], ["O", 0.9747, 0.2165, 0.4938], ["O", 0.4743, 0.6321, 0.5792], ["O", 0.5196, 0.491, 0.3996], ["Hf", 0.8363, 0.3049, 0.553], ["Hf", 0.2368, 0.1428, 0.8393], ["Hf", 0.7022, 0.0042, 0.7122], ["La", 0.919, 0.4716, 0.0315], ["O", 0.7143, 0.7008, 0.4822], ["O", 0.3876, 0.7787, 0.7818], ["O", 0.8985, 0.7719, 0.3025], ["O", 0.5405, 0.0705, 0.734], ["O", 0.2967, 0.204, 0.6803], ["O", 0.0377, 0.8605, 0.9985], ["Hf", 0.661, 0.3694, 0.351], ["Hf", 0.6261, 0.0865, 0.4451], ["O", 0.7252, 0.147, 0.5816], ["Hf", 0.2586, 0.3796, 0.6816], ["O", 0.0903, 0.1467, 0.2006], ["La", 0.4993, 0.2126, 0.0789], ["La", 0.5105, 0.5591, 0.1902], ["O", 0.5212, 0.7491, 0.2686], ["O", 0.127, 0.9856, 0.3908], ["O", 0.4847, 0.1764, 0.4634], ["O", 0.9058, 0.9603, 0.1451]]}, "structure_after_r2scan": {"lattice_angstrom": [[11.277, -0.146, -0.102], [-0.146, 11.858, 0.102], [-0.102, 0.102, 11.767]], "sites_fractional": [["Hf", 0.0413, 0.0287, 0.088], ["Hf", 0.2098, 0.0605, 0.2888], ["Hf", 0.5703, 0.4568, 0.9012], ["La", 0.0181, 0.5889, 0.6918], ["La", 0.879, 0.5874, 0.3799], ["O", 0.0625, 0.1523, 0.7547], ["O", 0.2988, 0.4267, 0.3173], ["Hf", 0.3748, 0.2771, 0.3594], ["O", 0.8458, 0.3676, 0.3826], ["O", 0.6636, 0.3662, 0.531], ["O", 0.0922, 0.3901, 0.6629], ["O", 0.7063, 0.1863, 0.3331], ["O", 0.295, 0.6416, 0.3613], ["Hf", 0.019, 0.313, 0.808], ["O", 0.2636, 0.9847, 0.7813], ["O", 0.4233, 0.4301, 0.7652], ["O", 0.3736, 0.8466, 0.0503], ["O", 0.3854, 0.1375, 0.934], ["La", 0.2534, 0.4341, 0.9901], ["O", 0.4618, 0.4018, 0.024], ["La", 0.7274, 0.7123, 0.8954], ["O", 0.8727, 0.4867, 0.5678], ["Hf", 0.4001, 0.6184, 0.7378], ["O", 0.6437, 0.8823, 0.8325], ["La", 0.0373, 0.312, 0.3275], ["O", 0.5191, 0.3236, 0.2594], ["La", 0.9928, 0.9627, 0.8123], ["La", 0.8881, 0.8534, 0.517], ["O", 0.1205, 0.7527, 0.783], ["O", 0.2898, 0.5825, 0.8689], ["O", 0.3336, 0.932, 0.3032], ["O", 0.1096, 0.6914, 0.1669], ["O", 0.3098, 0.5831, 0.1108], ["O", 0.6008, 0.2941, 0.8373], ["O", 0.5925, 0.9714, 0.3201], ["La", 0.4631, 0.9501, 0.8871], ["La", 0.2217, 0.7375, 0.9782], ["O", 0.7019, 0.1996, 0.0501], ["O", 0.5486, 0.0052, 0.089], ["O", 0.3476, 0.1661, 0.2276], ["La", 0.518, 0.2445, 0.6609], ["O", 0.3615, 0.3661, 0.5268], ["O", 0.8279, 0.6382, 0.7514], ["O", 0.5748, 0.5957, 0.7875], ["Hf", 0.4573, 0.8963, 0.1935], ["Hf", 0.9653, 0.7877, 0.1393], ["La", 0.131, 0.1185, 0.5666], ["O", 0.8544, 0.3117, 0.735], ["Hf", 0.1922, 0.5511, 0.2382], ["O", 0.1314, 0.9327, 0.1898], ["O", 0.8694, 0.6755, 0.0562], ["Hf", 0.3772, 0.5317, 0.4663], ["O", 0.2068, 0.313, 0.844], ["O", 0.7941, 0.092, 0.8302], ["O", 0.0129, 0.709, 0.5228], ["O", 0.6564, 0.9412, 0.5426], ["O", 0.2107, 0.204, 0.3959], ["La", 0.6892, 0.5626, 0.6181], ["La", 0.7275, 0.0553, 0.1789], ["La", 0.1661, 0.7977, 0.388], ["O", 0.1059, 0.4318, 0.137], ["O", 0.7447, 0.4283, 0.9343], ["O", 0.0579, 0.5108, 0.3467], ["O", 0.9323, 0.2789, 0.9565], ["O", 0.2758, 0.55, 0.622], ["Hf", 0.228, 0.8477, 0.6872], ["La", 0.5422, 0.7956, 0.4531], ["Hf", 0.7638, 0.2467, 0.8959], ["O", 0.6006, 0.5951, 0.0068], ["O", 0.7171, 0.5005, 0.2499], ["O", 0.036, 0.4757, 0.8808], ["O", 0.2986, 0.82, 0.5396], ["O", 0.8422, 0.9011, 0.6966], ["O", 0.1247, 0.088, 0.9561], ["O", 0.0774, 0.9336, 0.635], ["O", 0.973, 0.2212, 0.5014], ["O", 0.4824, 0.6362, 0.5731], ["O", 0.533, 0.5043, 0.3947], ["Hf", 0.8378, 0.3106, 0.5595], ["Hf", 0.242, 0.1422, 0.8393], ["Hf", 0.6987, 0.0016, 0.7135], ["La", 0.9155, 0.4746, 0.0341], ["O", 0.7317, 0.7085, 0.4867], ["O", 0.3735, 0.7805, 0.7801], ["O", 0.9301, 0.7803, 0.306], ["O", 0.5345, 0.0625, 0.7292], ["O", 0.2999, 0.2084, 0.6787], ["O", 0.0421, 0.8649, 0.9932], ["Hf", 0.6627, 0.3762, 0.3519], ["Hf", 0.6255, 0.0885, 0.4465], ["O", 0.7202, 0.1537, 0.5867], ["Hf", 0.2688, 0.3811, 0.6801], ["O", 0.0684, 0.1465, 0.2058], ["La", 0.4926, 0.2131, 0.0843], ["La", 0.5187, 0.5631, 0.1796], ["O", 0.5232, 0.7549, 0.2534], ["O", 0.1197, 0.9886, 0.4153], ["O", 0.4797, 0.172, 0.4627], ["O", 0.8826, 0.9524, 0.1197]]}, "run_times": ["r²SCAN and HSE06 on the channel's crystal in our DFT code (8 atoms): 8 s on 16 vCPUs (Intel Xeon).", "melt, quench and vibrations of the glass with PET-MAD, 6 runs (99 atoms): 818 to 2,254 s each on 4 vCPUs (AMD EPYC, Intel Xeon).", "r²SCAN relaxation of the glass in our DFT code, 6 runs (99 atoms): 129 to 934 s each on 16 vCPUs (AMD EPYC, Intel Xeon).", "levels of the glass in our DFT code, once with HSE06 and twice with dielectric-dependent PBE0, 6 runs (99 atoms): 466 to 1,230 s each on 16 vCPUs (AMD EPYC, Intel Xeon).", "melt and quench of the insulator on the channel with PET-MAD, 10 runs (268 atoms): 567 to 1,858 s each on 16 vCPUs (AMD EPYC, Intel Xeon).", "r²SCAN relaxation of the stack in our DFT code, 10 runs (364 atoms): 276 to 1,226 s each on 16 vCPUs (AMD EPYC, Intel Xeon)."]}